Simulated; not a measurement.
{"formula": "Zn2Si2As3P", "space_group": "C2", "property": "Seebeck coefficient against doping and temperature", "of": {"carriers": "holes"}, "method": {"name": "Boltzmann equation at a constant relaxation time, on r²SCAN's bands with spin–orbit coupling", "program": "The DFT code and BoltzTraP2 26.3.1"}, "notes": ["BoltzTraP2 interpolated the bands from 540 k-points that symmetry leaves distinct, and misses further points near the edges by about 2 meV.", "Each mass is that of one parabolic band with as many holes and the same conductivity or Seebeck coefficient.", "The values without an axis are for grains of all orientations side by side. In so low a symmetry the axes are the conductivity's principal ones, which are found anew at each doping and temperature.", "While one sign of carrier conducts, the coefficient depends on how the relaxation time changes with energy, and not on its length. The second set of values has scattering in proportion to the density of states, which in doped crystals missed measurements by more, nearly always falling short, and sometimes had the wrong sign.", "Doping only moves the Fermi level in the static crystal's bands, which is crude at 10²¹ per cm³. Phonon drag and polarons are left out, and whether the crystal can be so doped or so heated isn't calculated.", "The remaining notes are on the crystal's structure and ground state.", "The gap in r²SCAN is typically 20 to 30% too narrow, by our tests."], "caution": "Some of these results are doubtful; see the notes after them.", "values": {"net_doping_per_cm3": [1e+18, 1e+19, 1e+20, 1e+21], "seebeck_coefficient_microvolt_per_K": {"300 K": [399, 226, 117, 47], "600 K": [565, 373, 207, 90], "900 K": [654, 458, 273, 125]}, "seebeck_coefficient_with_scattering_by_density_of_states_microvolt_per_K": {"300 K": [284, 114, 41, 17], "600 K": [424, 234, 94, 33], "900 K": [514, 320, 150, 50]}, "seebeck_coefficient_by_axis_microvolt_per_K": {"best conducting": {"300 K": [381, 209, 105, 47], "600 K": [544, 352, 192, 89], "900 K": [638, 442, 261, 126]}, "second": {"300 K": [417, 240, 118, 47], "600 K": [572, 378, 208, 91], "900 K": [657, 460, 274, 126]}, "third": {"300 K": [418, 248, 135, 49], "600 K": [592, 398, 225, 89], "900 K": [673, 476, 286, 124]}}, "conductivity_over_relaxation_time_1e18_per_ohm_m_s": {"300 K": [0.075, 0.7, 6.0, 50], "600 K": [0.061, 0.6, 5.7, 48], "900 K": [0.055, 0.54, 5.3, 46]}, "conductivity_over_relaxation_time_by_axis_1e18_per_ohm_m_s": {"best conducting": {"300 K": [0.11, 1.0, 7.3, 54], "600 K": [0.078, 0.76, 6.7, 52], "900 K": [0.064, 0.63, 6.0, 50]}, "second": {"300 K": [0.063, 0.62, 5.7, 47], "600 K": [0.057, 0.56, 5.4, 46], "900 K": [0.052, 0.52, 5.0, 44]}, "third": {"300 K": [0.049, 0.47, 4.9, 47], "600 K": [0.049, 0.49, 5.0, 46], "900 K": [0.048, 0.48, 4.8, 44]}}, "undoped_seebeck_coefficient_microvolt_per_K": {"900 K": -62}, "undoped_seebeck_coefficient_with_scattering_by_density_of_states_microvolt_per_K": {"900 K": 89}, "undoped_seebeck_coefficient_by_axis_microvolt_per_K": {"best conducting": {"900 K": -2}, "second": {"900 K": -107}, "third": {"900 K": -82}}, "undoped_conductivity_over_relaxation_time_1e18_per_ohm_m_s": {"900 K": 0.0016}, "undoped_conductivity_over_relaxation_time_by_axis_1e18_per_ohm_m_s": {"best conducting": {"900 K": 0.0017}, "second": {"900 K": 0.0016}, "third": {"900 K": 0.0015}}, "undoped_carriers_of_each_sign_per_cm3": {"900 K": 1.3e+16}, "fermi_level_below_the_valence_band_top_eV": {"300 K": [-0.04, 0.02, 0.13, 0.34], "600 K": [-0.17, -0.05, 0.09, 0.32], "900 K": [-0.34, -0.16, 0.03, 0.3]}, "conductivity_mass_in_electron_masses": {"300 K": [0.38, 0.4, 0.47, 0.57], "600 K": [0.46, 0.47, 0.5, 0.58], "900 K": [0.52, 0.52, 0.53, 0.61]}, "seebeck_mass_in_electron_masses": {"300 K": [0.48, 0.56, 0.94, 1.6], "600 K": [0.87, 0.9, 1.1, 1.6], "900 K": [1.2, 1.2, 1.3, 1.6]}, "highest_power_factor_over_relaxation_time_1e10_W_per_m_K2_s": {"300 K": 11, "600 K": 39, "900 K": 72}, "doping_at_that_power_factor_per_cm3": {"300 K": 1e+21, "600 K": 1e+21, "900 K": 1e+21}, "seebeck_coefficient_at_that_power_factor_microvolt_per_K": {"300 K": 48, "600 K": 90, "900 K": 125}, "with_a_coefficient_of_at_least_100_microvolt_per_K": {"highest_power_factor_over_relaxation_time_1e10_W_per_m_K2_s": {"300 K": 9.1, "600 K": 39}, "doping_at_that_power_factor_per_cm3": {"300 K": 2e+20, "600 K": 8e+20}, "seebeck_coefficient_at_that_power_factor_microvolt_per_K": {"300 K": 101, "600 K": 101}}, "gap_of_these_bands_eV": 1.38}, "structure": {"cell": {"a": 12.112, "b": 5.557, "c": 5.537, "beta": 116.85}, "sites": [["Zn", "4c", 0.1212, 0, 0.8621], ["Si", "4c", 0.1232, 0.514, 0.3786], ["As", "2a", 0, 0.2726, 0], ["As", "4c", 0.2499, 0.7599, 0.2611], ["P", "2b", 0, 0.74, 0.5]], "relaxed_in": "r²SCAN", "starting_structure": "a calculated one from the Materials Project"}, "ground_state": {"method": "r²SCAN", "program": "dft", "energy_above_hull_meV_per_atom": 4, "magnetic_order": "none"}, "notes_on_the_results": {"notes": ["The bands have a gap of 1.38 eV, against a gap of 1.43 eV without spin–orbit coupling.", "Within 0.3 eV of their top, the valence bands have maxima at Γ (one valley) and at Γ (one valley, 0.11 eV lower).", "The undoped values hang on the gap, and the coefficient above all on the assumption that electrons and holes have the same relaxation time. At 900 K the two sets disagree even in its sign, so the bands alone don't settle it. At 900 K they hold only for a perfect crystal, since a real one's defects can outnumber so few carriers. At 300 and 600 K the gap is too wide for the sums to give them.", "The highest power factor is sought among the dopings of 10¹⁷ to 10²¹ per cm³ that give the coefficient the carriers' own sign, and leave the Fermi level within 0.5 eV of the gap. At 600 and 900 K it is still rising at one of those limits. At 300 and 600 K its coefficient is under 100 μV/K in size, so the carriers' own conduction of heat would leave a poor thermoelectric."], "on_the_method": {"known_error": "In our only tests with gaps over 1 eV in r²SCAN, on three oxides and TiCoSb, whose gaps reach 2.2 eV, it fell short of all 14 measured coefficients, typically by a third."}}, "run_times": {"this_property": ["r²SCAN+SOC single point with band energies, 3 runs (8 atoms, 60 k-points): from 21 s (bands at 72 k-points) to 57 s (bands at 257 k-points) on 16 vCPUs (AMD EPYC), summing to 1.9 min.", "BoltzTraP2, band interpolation and Boltzmann transport (8 atoms, 16 bands, 540 irreducible k-points): 11 s on 4 vCPUs (AMD EPYC).", "BoltzTraP2, band interpolation and search for valleys (8 atoms, 16 bands, 540 irreducible k-points): 7 s on 4 vCPUs (AMD EPYC).", "Together these used 31 vCPU-minutes."]}}